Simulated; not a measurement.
{"formula": "K2VTe3", "space_group": "P-1", "property": "altermagnetism and spin splitting", "method": {"name": "r²SCAN+rVV10", "program": "dft", "known_error": "Its classing of a given order agreed with a second analysis for all 137 antiferromagnets in our tests, so it is as sure as the calculated order and structure."}, "notes": ["The values leave out spin–orbit coupling.", "The remaining notes are on the crystal's structure and ground state.", "Without a U, the gap in r²SCAN+rVV10 of a compound with moments on an open d shell can be several times too narrow.", "r²SCAN+rVV10 can choose the wrong magnetic order, or give one to a crystal that really has none."], "caution": "The crystal's structure or ground state is in some doubt; see the notes after the results.", "values": {"is_altermagnet": false, "largest_spin_moment_within_a_sphere_μB": 0.87}, "structure": {"cell": {"a": 7.316, "b": 7.628, "c": 9.043, "alpha": 73.57, "beta": 70.87, "gamma": 69.73}, "sites": [["K", "2i", 0.0905, 0.1837, 0.1374], ["K", "2i", 0.3757, 0.5238, 0.3144], ["V", "2i", 0.3683, 0.0508, 0.6753], ["Te", "2i", 0.136, 0.3706, 0.7216], ["Te", "2i", 0.2763, 0.9169, 0.4842], ["Te", "2i", 0.3856, 0.8125, 0.9274]], "relaxed_in": "r²SCAN+rVV10", "starting_structure": "a calculated one from the Open Quantum Materials Database"}, "ground_state": {"method": "r²SCAN+rVV10", "program": "dft", "energy_above_hull_meV_per_atom": 39, "magnetic_order": "antiferromagnetic"}, "notes_on_the_results": {"notes": ["In the calculated order, spins are opposed in all of the V–V pairs at 3.27 Å. The real crystal's pattern can be another.", "It isn't an altermagnet, since a translation takes one spin's atoms to the other's, which makes the two spins' bands the same at every k-point. None of the orders that were searched is one.", "The remaining notes are on the crystal's structure and ground state.", "Against the structure on which the magnetic orders were first compared, the lowest one's relaxation strains the crystal by up to 1.5% and shifts atoms by up to 0.09 Å."]}}